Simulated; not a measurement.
{"formula": "AlAs", "space_group": "P6_3mc", "property": "point defect", "of": {"defect": "As on Al's site"}, "method": {"name": "r²SCAN supercell at one k-point, searched from several starting structures in PBEsol, corrected for its size, and set against HSE06's band edges", "program": "VASP 6.6.1, with our DFT code for the band edges and the permittivity, and pydefect 0.10.1 for the correction"}, "notes": ["Charges from +2 to −2 were calculated, in a supercell of 48 atoms whose images lie 10.4 Å apart. There, at one mean-value k-point, away from Γ, VASP relaxed 19 defect structures with PBEsol, and then, with r²SCAN, the best at each charge that the defect held. A relaxation stops, often at its first step in the second functional, once it is predicted to gain under 4 meV more in the first or 8 meV in the second, and that gain is counted. One that runs out of steps may have up to 50 meV left. The size correction (after Kumagai and Oba) uses a static permittivity of 10.0 to 10.7 by axis.", "Only the nearest neighbours are listed, so longer bonds may be left out.", "The remaining notes are on the crystal's structure and ground state.", "The gap in r²SCAN is typically 20 to 30% too narrow, by our tests."], "caution": "Some of these results are doubtful; see the notes after them.", "values": {"host_band_gap_eV": 2.39, "stable_charges": [2, 1, 0, -2], "further_charges_may_be_stable": true, "transition_levels": [{"charges": "+2/+1", "above_valence_band_eV": 0.46, "below_conduction_band_eV": 1.93}, {"charges": "+1/0", "above_valence_band_eV": 0.94, "below_conduction_band_eV": 1.46}, {"charges": "0/-2", "above_valence_band_eV": 2.16, "below_conduction_band_eV": 0.23}], "formation_energy_with_fermi_level_at_valence_band_top_eV": {"+2": 0.04, "+1": 0.5, "0": 1.44, "-1": 3.6, "-2": 5.76}, "formation_energy_with_fermi_level_in_mid_gap_eV": 1.44, "growth_for_these_energies": {"favours_the_defect": "most", "chemical_potentials_from_elements_at_0_K_eV": {"As": 0.0, "Al": -1.24}, "in_equilibrium_with": ["elemental As"]}, "opposite_growth": {"chemical_potentials_from_elements_at_0_K_eV": {"As": -1.24, "Al": 0.0}, "in_equilibrium_with": ["elemental Al"], "adds_to_formation_energy_eV": 2.48}, "unpaired_electrons": {"+2": 0, "+1": 1, "0": 0, "-2": 0}, "capture_of_a_carrier": {"charge_before": 1, "captures": "electron", "zero_phonon_line_eV": 1.46, "relaxation_energy_eV": 0.17, "mean_phonon_energy_meV": 34, "huang_rhys_factor": 5.0, "classical_barrier_to_nonradiative_capture_eV": 2.45, "emission_peak_if_radiative_eV": 1.29, "emission_width_at_300_K_eV": 0.24}}, "structure": {"cell": {"a": 4.007, "c": 6.586}, "sites": [["Al", "2b", "1/3", "2/3", 0], ["As", "2b", "1/3", "2/3", 0.3744]], "relaxed_in": "r²SCAN", "starting_structure": "a calculated one from the Alexandria database"}, "ground_state": {"method": "r²SCAN", "program": "our DFT code", "energy_above_hull_meV_per_atom": 6, "magnetic_order": "none"}, "notes_on_the_results": {"notes": ["Aligned by the mean electrostatic potential, HSE06's valence-band top lies 0.22 eV below r²SCAN's, and its conduction-band bottom 0.05 eV above r²SCAN's, whose gap is 2.12 eV with the supercell's settings. Unless it is said below, a deep level stays put while those edges move, so its depth changes by that edge's shift.", "The level (0/−2) takes more than one electron at once, but there the charge −1 lies 0.00 eV higher, so near that a negative U isn't shown.", "At a charge of +2, it has 4 As at 2.48 Å, where Al had 4 As at 2.46 Å. At a charge of +1, with one unpaired electron and 81% of the atoms' spin on five As, it has 4 As at 2.54 Å, where Al had 4 As at 2.46 Å. At a charge of 0, it has 4 As at 2.58 to 2.60 Å, where Al had 4 As at 2.46 Å. At a charge of −2, it has 3 As at 2.58 to 2.60 Å and 1 Al at 2.88 Å, where Al had 4 As at 2.46 Å (of which 1 As is now 3.25 Å away), and lies 1.0 Å off the site.", "At a charge of +1 the defect can capture an electron from the conduction-band bottom, which frees 1.46 eV. The atoms then move, by 1.3 amu^½ Å in mass-weighted distance, and give 0.17 eV to phonons, so the emission peaks at 1.29 eV. Of that relaxation, 0.04 eV is the correction for the cell's size, mostly for the ions' polarisation beyond it. The motion and its forces are only those within the cell. By the forces that set off that motion, the phonons' mean energy is 34 meV, and so the Huang–Rhys factor is 5.0. That makes the band 0.18 eV wide at half its height in the cold, and 0.24 eV at 300 K. The two states' parabolas cross 2.4 eV up, which is the classical barrier to capture without light. Any error in HSE06's gap passes into these energies. Stiff modes rule the phonons' mean energy, so the Huang–Rhys factor is a lower bound. In our tests in GaN, this method's emission peaks were 0.15 to 0.9 eV too low.", "That near the conduction-band bottom, and at so high a charge, (0/−2) may not lie in the gap at all, given the error of the correction for the cell's size.", "The remaining notes are on the crystal's structure and ground state.", "The crystal lies 6 meV per atom above another structure of this formula, a measured one (COD 1540257) in space group F-43m."], "on_the_method": {"known_error": "This sort of defect wasn't checked systematically, but donors' levels deeper than 0.1 eV were 0.4 eV from measured ones on average, and anion vacancies' 0.6 eV; formation energies were 0.5 eV off for Schottky and Frenkel pairs, nearly all in halides, and a like calculation of neutral oxygen vacancies was 0.8 eV off."}}, "run_times": {"this_property": ["Our DFT code, r²SCAN single point (4 atoms, 144 k-points): 5 s on 4 vCPUs (Intel Xeon).", "Our DFT code, HSE06 single point with band energies (4 atoms, 144 k-points, bands at 1 k-point): 11 s on 16 vCPUs (Intel Xeon).", "Our DFT code, r²SCAN single point with band energies (4 atoms, 245 k-points, bands at 4 k-points): 6 s on 4 vCPUs (Intel Xeon).", "Our DFT code, r²SCAN DFPT Γ-point phonons, permittivity and Born charges with their ground state (4 atoms, 196 k-points, 600-point k-mesh for the density and further k-points of its own for the field's response): 38 s on 4 vCPUs (AMD EPYC).", "pydefect, finite-size charge corrections, 18 runs: 2 to 4 s each on 4 vCPUs, summing to 48 s.", "Its runs, timed or not, include those on the perfect crystal, and any on an element, but not those behind its hull of competing phases."]}}